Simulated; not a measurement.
{"formula": "Ba2Sn", "space_group": "Pnma", "property": "orbital make-up of the electronic states", "method": {"name": "r²SCAN, with Löwdin's projections of the states", "program": "our DFT code", "known_error": "In our tests on 61 crystals, our DFT code and VASP agreed within 0.05 eV on a centre and 1 point on a share nine times in ten, but another choice of orbitals often changes a share by 10 to 60% of itself, and typically moves a centre by 0.1 eV, or by 0.3 for an early metal's d and 0.7 for a metal's p."}, "notes": ["Our DFT code projects the states on free atoms' orbitals, made orthogonal by Löwdin's method, and our own script averages over energy, so counts and shares are approximate.", "A shell's centre is the mean energy of the middle 80% of its filled states, over all its element's atoms, and its marks are the means around their 10% and 90% points. Its count includes its share of the bonds, so a formally empty shell has one too.", "Energies are from the valence-band top, and states are counted down to −17 eV. A shell may have gaps between its marks, so its centre is a mean and needn't be a level. Weight in a distant band can pull a mark far out, and the centre too.", "The shares of the highest filled and the lowest empty state are means over any states that are degenerate with them. Those within 0.3 eV can differ, since a flatter band nearby can outweigh that state.", "The rest of the states lies in shells that aren't named, such as most elements' outer s, or in no orbital, as between the atoms. Most metals' empty p shells aren't projected on, so their neighbours' counts and shares take in part of that weight.", "The empty d shell of Ba is projected on for the shares, and not for the counts.", "The d shell of Ba is wide enough to take in part of the neighbours' states, so its weight in the filled states can be too high.", "These states are calculated without spin–orbit coupling, which would split Ba 5p and Sn 5p, and could mix or swap the make-up of the band edges.", "The remaining notes are on the crystal's structure and ground state.", "The ground state's two gaps alone don't show whether spin–orbit coupling has inverted the bands."], "caution": "The crystal's structure or ground state is in some doubt; see the notes after the results.", "values": {"filled_shells": {"Ba 5p": {"electrons_per_atom": 6.0, "centre_eV": -14.21, "lower_mark_eV": -14.5, "upper_mark_eV": -13.9}, "Sn 5s": {"electrons_per_atom": 1.7, "centre_eV": -6.26, "lower_mark_eV": -6.5, "upper_mark_eV": -6.1}, "Sn 5p": {"electrons_per_atom": 4.4, "centre_eV": -0.89, "lower_mark_eV": -1.8, "upper_mark_eV": -0.4}}, "shares_within_0.3_eV_of_the_valence_band_top_percent": {"Sn 5p": 68, "Ba 5d": 25, "the rest": 7}, "shares_within_0.3_eV_of_the_conduction_band_bottom_percent": {"Ba 5d": 82, "Sn 5p": 9, "Sn 5s": 1, "the rest": 8}, "shares_of_the_highest_filled_state_percent": {"Sn 5p": 80, "Ba 5d": 15, "the rest": 5}, "shares_of_the_lowest_empty_state_percent": {"Ba 5d": 86, "Sn 5p": 2, "Sn 5s": 1, "the rest": 11}}, "structure": {"cell": {"a": 8.816, "b": 5.674, "c": 10.655}, "sites": [["Ba", "4c", 0.02, 0.25, 0.1781], ["Ba", "4c", 0.1532, 0.25, 0.5796], ["Sn", "4c", 0.249, 0.25, 0.8976]], "relaxed_in": "r²SCAN", "starting_structure": "a calculated one from the Materials Project"}, "ground_state": {"method": "r²SCAN", "program": "our DFT code", "energy_above_hull_meV_per_atom": 0, "magnetic_order": "none"}, "notes_on_the_results": {"notes": ["The highest energy at which Ba 5p holds most of the states is −13.85 eV, and the next band begins 7.10 eV above that.", "The remaining notes are on the crystal's structure and ground state.", "In r²SCAN, a gap as narrow as this crystal's is often half the real one, or less."]}, "run_times": {"this_property": ["Our DFT code, r²SCAN single point with density of states, 2 runs (12 atoms, 60 k-points, 420-point k-mesh for the density of states): 42 to 43 s each on 16 vCPUs (AMD EPYC).", "Of these, the runs added for the analysis of the shells used 11 vCPU-minutes.", "Of these, the runs added for the analysis of the band edges used 11 vCPU-minutes."]}}